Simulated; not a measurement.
{"series": "Si adatoms on metals' fcc (100) faces", "what_changes": "the substrate's metal", "about": "These values are gathered from the members' own records, and the series may have further members that aren't given here. A pair of members is compared in the methods that have both. The methods disagree on it if two put it in opposite orders, each by more than any stated margin, and it's otherwise too close to tell if one is within that margin. Signs are counted likewise. A percentage is null where the mean size is within the margin. Agreement between methods doesn't show that they're right.", "quantities": [{"quantity": "barrier for hopping, in the easiest direction, in eV"}, {"quantity": "barrier for exchange with a surface atom, in eV", "methods_and_checks": ["Plane-wave PAW in the DFT code. Sites and paths were searched on a learned potential that was corrected to each member's first method, and were converged in every semilocal one, while any hybrid's values are single points. In an exchange the adatom takes a surface atom's place, and that atom becomes the adatom. On flat faces, mostly of metals, r²SCAN+rVV10's barriers have a median error of 26% against 87 measurements, which misses our mark of 20%."], "members": [{"member": "Al(100)", "note": "Its own record lists a doubt."}, {"member": "Ni(100)"}, {"member": "Cu(100)"}, {"member": "Rh(100)", "note": "Its own record lists a doubt."}, {"member": "Pd(100)", "note": "Its own record lists a doubt."}, {"member": "Ag(100)"}], "agreement": {"margin": 0.02}}, {"quantity": "adsorption energy, in eV", "methods_and_checks": ["Plane-wave PAW in the DFT code. Sites and paths were searched on a learned potential that was corrected to each member's first method, and were converged in every semilocal one, while any hybrid's values are single points. An adsorption energy is from the clean slab and the free atom, and is negative where the atom binds. Against 26 measured adsorption energies of metal atoms, nearly all on metals, r²SCAN+rVV10's median error is 26% (0.53 eV; always guessing the measured median gives 15%), and it binds too strongly in 21. That misses our mark of 10%."], "members": [{"member": "Al(100)", "note": "Its own record lists a doubt."}, {"member": "fcc Co(100)", "note": "Its own record lists a doubt."}, {"member": "Ni(100)"}, {"member": "Cu(100)"}, {"member": "Rh(100)", "note": "Its own record lists a doubt."}, {"member": "Pd(100)", "note": "Its own record lists a doubt."}, {"member": "Ag(100)"}, {"member": "Ir(100)"}, {"member": "Pt(100)"}, {"member": "Au(100)"}], "agreement": {"margin": 0.02, "all methods": {"on_each_member's_sign": {"agree": 10, "disagree": 0}, "on_each_pair's_order": {"agree": 44, "disagree": 1}}}}]}